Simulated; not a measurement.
{"formula": "NaAlMo2O8", "space_group": "C2/c", "property": "band gap under pressure", "method": {"name": "r²SCAN, from cells of slightly less and more volume with the shape and atoms relaxed, at 0 K", "program": "dft", "known_error": "In our tests of r²SCAN on nine mostly stiff crystals without moments, the gap's dE/d ln V was on average 1.0 eV from the measured one and its dE/dP 7 meV per GPa, though a soft crystal's error per GPa can be many times that."}, "notes": ["The remaining notes are on the crystal's structure and ground state.", "In a wide-gap oxide of Ti, V, Nb, Ta, Mo or W, the gap in r²SCAN is typically 0 to 15% below the measured edge of absorption, by our tests."], "caution": "Some of these results are doubtful; see the notes after them.", "values": {"gap_slope_with_pressure_meV_per_GPa": 8.1, "gap_slope_with_log_volume_eV": -0.31, "least_direct_gap_slope_with_log_volume_eV": -0.33, "hydrostatic_bulk_modulus_GPa": 38.3}, "structure": {"cell": {"a": 9.636, "b": 5.238, "c": 13.313, "beta": 90.49}, "sites": [["Na", "4e", 0, 0.0755, 0.25], ["Al", "4a", 0, 0, 0], ["Mo", "8f", 0.1736, 0.4655, 0.6189], ["O", "8f", 0.0731, 0.1769, 0.6126], ["O", "8f", 0.0952, 0.3001, 0.0426], ["O", "8f", 0.1518, 0.0903, 0.4202], ["O", "8f", 0.171, 0.4172, 0.2396]], "relaxed_in": "r²SCAN", "starting_structure": "a measured one from the Crystallography Open Database"}, "ground_state": {"method": "r²SCAN", "program": "dft", "energy_above_hull_meV_per_atom": 0, "band_gap_eV": 4.24, "magnetic_order": "none"}, "notes_on_the_results": {"notes": ["With 2% less and more volume (steps of 0.02 in ln V), and the shape and atoms relaxed, the pressure changes by +0.81 and −0.73 GPa, which is a bulk modulus of 38.3 GPa. Each 1% of volume changes a by 0.08%, b by 0.24% and c by 0.68%, and the angles too.", "The r²SCAN gap changes by +5 meV when squeezed and by −7 meV when stretched, so dE/d ln V is −0.31 eV and dE/dP is 8.1 meV per GPa.", "The least direct gap changes by +4 meV when squeezed and by −10 meV when stretched, so its dE/d ln V is −0.33 eV and its dE/dP is 8.7 meV per GPa. The two sides differ, so that slope is rough.", "A slope of under 1 eV in the volume is within the method's error, so even its sign is unsure."]}, "run_times": {"this_property": ["r²SCAN relaxation in a fixed cell, 9 runs (24 atoms, 120 k-points): from 12 s (1 step) to 37 s (6 steps) on 16 vCPUs (AMD EPYC), summing to 3.9 min.", "r²SCAN single point with band energies, 3 runs (24 atoms, 30 k-points, bands at 51 k-points): 9 to 11 s each on 16 vCPUs (AMD EPYC), summing to 30 s.", "Together these used 70 vCPU-minutes."]}}